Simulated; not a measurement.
{"formula": "CdP4", "space_group": "P2_1/c", "property": "the gap in a hybrid whose share of exact exchange follows the crystal's screening", "method": {"name": "a dielectric-dependent hybrid, starting from the crystal as relaxed in r²SCAN", "program": "dft", "run_in": "DD-r²SCANH with spin–orbit coupling", "in_general": "DD-r²SCANH is r²SCAN with a share 1/ε∞ of exact exchange at every range. Elements beyond Ni bring spin–orbit coupling, except beside some lanthanides. Zero-point motion, narrowing wide gaps by up to 1 eV, is omitted. Allowing for both, over 39 solids (Riemelmoser et al., 2026, Nat. Commun. 17, 8323) its mean error was 0.1 eV for gaps under 4.5 eV and 0.4 above. HSE06 rivals it only below 2 eV. The DFT code gives the permittivity and the levels, and our own scripts find the band edges among them.", "caveats": ["This hybrid has no fitted number, but its authors chose r²SCAN as its base by agreement with measured band gaps, and this crystal may have been among those compared."]}, "notes": ["The DFT code calculated the crystal as relaxed in r²SCAN, with no atom moved, in the dielectric-dependent hybrid DD-r²SCANH, which here is r²SCAN with 8.9% exact exchange at every range."], "values": {"band_gap_by_DD-r²SCANH_in_eV": 1.02, "excess_of_the_least_direct_gap_over_the_band_gap_by_DD-r²SCANH_in_eV": 0.19, "electronic_permittivity_by_r²SCAN": 11.28}, "structure": {"cell": {"a": 5.29, "b": 5.176, "c": 7.662, "beta": 99.48}, "sites": [["Cd", "2a", 0, 0, 0], ["P", "4e", 0.2622, 0.2104, 0.7517], ["P", "4e", 0.3995, 0.602, 0.1002]], "relaxed_in": "r²SCAN", "starting_structure": "a measured one from the Crystallography Open Database"}, "notes_on_the_results": {"notes": ["That share is the inverse of the electronic permittivity, which by perturbation theory in r²SCAN is 11.3, the mean of the principal values 10.1, 11.8 and 12.0.", "Band gap in DD-r²SCANH, with spin–orbit coupling: 1.02 eV, indirect, from Γ to a point near k = (0.11, 0, −0.21). At their nearest, the two edges' k-points lie 0.20 Å⁻¹ apart. The least direct gap is 1.20 eV, at a point near k = (0.05, 0, −0.02). Without the coupling the band gap is the same. The change that the coupling makes was found on a coarser k-mesh. Here k is in the reciprocal axes of the conventional cell."]}, "run_times": {"this_calculation": ["r²SCAN DFPT permittivity and Born charges with their ground state (10 atoms, 108 k-points, 576-point k-mesh for the field's response in a reduced basis, 1,344-point k-mesh for the sum of the electric susceptibility): 2.6 min on 16 vCPUs (Intel Xeon).", "r²SCAN-based global hybrid single point, 2 runs (10 atoms): 13 s (32 k-points) and 39 s (72 k-points) on 16 vCPUs (AMD EPYC).", "r²SCAN-based global hybrid single point with band energies, 2 runs (10 atoms): 30 s (32 k-points, bands at 5 k-points) and 93 s (72 k-points, bands at 6 k-points) on 16 vCPUs.", "r²SCAN+SOC single point with band energies (10 atoms, 60 k-points, with a search for the band edges over many further k-points): 1.9 min on 16 vCPUs (AMD EPYC).", "r²SCAN-based global hybrid+SOC single point with band energies (10 atoms, 32 k-points, bands at 2 k-points): 4.1 min on 16 vCPUs (AMD EPYC).", "Together these used 3.1 vCPU-hours."]}}